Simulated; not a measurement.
{"formula": "CsTeF6", "space_group": "R-3m", "property": "Bader charges", "method": {"name": "r²SCAN, with Bader's analysis of the density", "program": "our DFT code", "known_error": "In our tests on over 100 crystals, our DFT code's and VASP's mean charges of an element differed by 0.01 e in the median, and by about 0.3 e at most, in perchlorates, where our DFT code's match a calculation with all the electrons."}, "notes": ["A Bader charge is not an oxidation state: in a salt it's usually smaller, and in an alloy it also counts how the atoms share the space.", "Our own script averages the atoms' charges, and gives any maximum of the density on a bond between two like atoms of a non-metal or metalloid to those atoms.", "The values leave out spin–orbit coupling.", "The remaining notes are on the crystal's structure and ground state.", "r²SCAN can choose the wrong magnetic order, or give one to a crystal that really has none."], "caution": "The crystal's structure or ground state is in some doubt; see the notes after the results.", "values": {"mean_charges_e": {"Cs": 0.96, "Te": 3.22, "F": -0.7}, "mean_basin_volumes_Å3": {"Cs": 36.1, "Te": 10.4, "F": 18.1}}, "structure": {"cell": {"a": 8.132, "c": 8.183}, "sites": [["Cs", "3a", 0, 0, 0], ["Te", "3b", 0, 0, 0.5], ["F", "18h", 0.1121, 0.8879, 0.6419]], "relaxed_in": "r²SCAN", "starting_structure": "a calculated one from the Alexandria database"}, "ground_state": {"method": "r²SCAN", "program": "our DFT code", "energy_above_hull_meV_per_atom": 71, "magnetic_order": "ferromagnetic", "kind_of_order_is_decided_in_this_method": false}, "notes_on_the_results": {"notes": ["The remaining notes are on the crystal's structure and ground state.", "The magnetic order is undecided, since a rougher run with opposed spins, which are slight within the atomic spheres, ended near or below parallel spins and wasn't followed up.", "In r²SCAN, a gap as narrow as this crystal's is often half the real one, or less.", "By the formula's charges, its Te has a partly filled s shell, so in the real crystal those ions may split into two valences, and have no moments. In our tests the lowest forms of BaBiO₃, SrBiO₃ and BiO₂ had two Bi sites and no moments."]}, "run_times": {"this_property": ["Our DFT code, r²SCAN single point with Bader charges (8 atoms, 7×7×7 k-mesh, spin-polarised): 60 s on 4 vCPUs (Intel Xeon)."]}}